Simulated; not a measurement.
{"formula": "BaSr2As2", "space_group": "P-3m1", "property": "point defect", "of": {"defect": "Co on Sr's site"}, "method": {"name": "HSE06 supercell at one k-point, with the atoms held where r²SCAN+rVV10 left them after a search in PBEsol, and corrected for its size", "program": "VASP 6.6.1, with our DFT code for the band gap and the permittivities, and pydefect 0.10.1 for the correction", "known_error": "Twelve levels of V to Ni in five semiconductors, none an oxide or halide, lay 0.2 eV too near the valence band on average and up to 0.75."}, "notes": ["Charges from +3 to −3 were calculated, in a supercell of 50 atoms whose images lie 11.9 Å apart. There, at one mean-value k-point, away from Γ, VASP relaxed 43 defect structures with PBEsol, and then, with r²SCAN+rVV10, the best at each charge that the defect held. A relaxation stops, often at its first step in the second functional, once it is predicted to gain under 4 meV more in the first or 8 meV in the second, and that gain is counted. One that runs out of steps may have up to 50 meV left. The size correction (after Kumagai and Oba) uses a static permittivity of 13.6 to 15.8 by axis.", "Only the nearest neighbours are listed, so longer bonds may be left out.", "The remaining notes are on the crystal's structure and ground state.", "The gap in r²SCAN+rVV10 is typically 20 to 30% too narrow, by our tests."], "caution": "Some of these results are doubtful; see the notes after them.", "values": {"host_band_gap_eV": 2.02, "stable_charges": null, "transition_levels": [{"charges": "+2/+1", "above_valence_band_eV": null, "below_conduction_band_eV": null}, {"charges": "+1/0", "above_valence_band_eV": 0.22, "below_conduction_band_eV": 1.81}, {"charges": "0/-1", "above_valence_band_eV": 1.38, "below_conduction_band_eV": 0.64}]}, "structure": {"cell": {"a": 5.116, "c": 7.905}, "sites": [["Ba", "1a", 0, 0, 0], ["Sr", "2d", "1/3", "2/3", 0.3496], ["As", "2d", "1/3", "2/3", 0.7591]], "relaxed_in": "r²SCAN+rVV10", "starting_structure": "a calculated one from the Alexandria database"}, "ground_state": {"method": "r²SCAN+rVV10", "program": "our DFT code", "energy_above_hull_meV_per_atom": 2, "magnetic_order": "none"}, "notes_on_the_results": {"notes": ["VASP then ran HSE06 on six of the defect's structures and on the perfect cell, with the atoms held. Those are the states that were stable in r²SCAN or might become so, with any other spin that lay lowest in PBEsol but that neither of the two could hold, and the hybrid hasn't tested any other charge. The valence-band top is the perfect cell's highest level, moved by r²SCAN's step from its k-point to the true top, and the gap of 2.0 eV is HSE06's by our DFT code.", "A carrier is widely spread in the hybrid. In so small a cell its exchange with itself and the size correction then make its level too deep, so that isn't settled.", "As the Fermi level rises through the gap, the defect's charge seems to go from +2 to +1, then 0, then −1. (+2/+1) isn't settled, and came out 0.03 eV above the valence-band top and 2.00 eV below the conduction-band bottom. (+1/0) lies 0.22 eV above the valence-band top and 1.81 eV below the conduction-band bottom. (0/−1) lies 1.38 eV above the valence-band top and 0.64 eV below the conduction-band bottom.", "Counting from the valence-band top, the study from r²SCAN+rVV10's energies, in the same gap, has (+1/0) at 0.59 eV; (0/−1) at 1.33 eV.", "At a charge of +1, with four unpaired electrons and 82% of the atoms' spin on one Co, it has 3 As at 2.35 Å, where Sr had 4 As at 3.08 to 3.24 Å (of which 1 As is now 4.59 Å away), and lies 0.5 Å off the site, and 2 As atoms have moved 0.7 to 0.9 Å off their sites. At a charge of 0, with three unpaired electrons and 94% of the atoms' spin on one Co, it has 3 As at 2.42 to 2.51 Å, where Sr had 4 As at 3.08 to 3.24 Å (of which 1 As is now 4.53 Å away), and lies 0.5 Å off the site, and one As atom has moved 0.8 Å away from the defect's site. At a charge of +2, with three unpaired electrons and 74% of the atoms' spin on one Co, it has 3 As at 2.35 Å, where Sr had 4 As at 3.08 to 3.24 Å (of which 1 As is now 4.61 Å away), and lies 0.5 Å off the site, and 2 As atoms have moved 0.7 to 0.9 Å off their sites. At a charge of −1, with two unpaired electrons and 99% of the atoms' spin on one Co, it has 3 As at 2.57 Å, where Sr had 4 As at 3.08 to 3.24 Å (of which 1 As is now 4.61 Å away), and lies 0.6 Å off the site, and one As atom has moved 0.8 Å away from the defect's site.", "At a charge of +2 a carrier has a wide orbital, which in so small a cell gains up to 0.07 eV too much by exchange with itself, so it may be bound that much less.", "Where Co has a partly filled d or f shell, its levels are less sure, since its structures and spins come from semilocal functionals, and a hybrid too can misplace such a shell. That near the valence-band top, and at so high a charge, (+2/+1) may not lie in the gap at all, given the error of the correction for the cell's size."]}, "run_times": {"this_property": ["Our DFT code, r²SCAN single point, 2 runs (5 atoms): 7 s (75 k-points) and 9 s (288 k-points) on 4 vCPUs (AMD EPYC).", "Our DFT code, r²SCAN single point with band energies, 4 runs (5 atoms, 75 k-points): from 8 s (bands at 21 k-points) to 12 s (bands at 61 k-points) on 4 vCPUs (AMD EPYC), summing to 38 s.", "Our DFT code, HSE06 single point with band energies (5 atoms, 75 k-points, bands at 3 k-points): 32 s on 16 vCPUs (AMD EPYC).", "Our DFT code, r²SCAN single point with band energies (5 atoms, 144 k-points, bands at 4 k-points): 6 s on 4 vCPUs (AMD EPYC).", "Our DFT code, r²SCAN DFPT Γ-point phonons, permittivity and Born charges with their ground state (5 atoms, 108 k-points, further k-points of its own for the field's response): 24 s on 16 vCPUs (AMD EPYC).", "pydefect, finite-size charge corrections, 50 runs: 2 to 5 s each on 4 vCPUs, summing to 2.0 min.", "Its runs, timed or not, include those on the perfect crystal, and the semilocal search for the defect's structures."]}}